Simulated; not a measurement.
{"formula": "Ba2AgInTe5", "space_group": "Cmc2_1", "property": "refractive index and optical absorption", "method": {"name": "r²SCAN+rVV10 by independent particles, moved to HSE06's gap, without excitons, local fields, phonons or spin–orbit coupling", "program": "dft", "known_error": "In our tests on 54 crystals with direct gaps over 1.2 eV, it missed the refractive index measured below the gap by 3% on average, while Abbe numbers were about a quarter too high, and absorption near the edge was often only half the measured."}, "notes": ["Local fields, which are strong in a molecule or a molecular ion, would lower the index most along its bonds, and can halve the birefringence. If p, d or f levels of Te form a band edge, spin–orbit coupling mixes them, which can brighten a weak or forbidden transition, though not one that parity forbids, and can shrink the spread between polarisations.", "The onsets share the error of HSE06's gap. In our tests on 80 compounds of Cu or Ag, HSE06 missed the measured gap by 0.35 eV on average, and was usually too narrow.", "Coordinates of k are in the reciprocal axes of the conventional cell.", "The remaining notes are on the crystal's structure and ground state.", "r²SCAN+rVV10 puts Cu's and Ag's filled d levels too high, so such a compound's gap is typically 0.6 to 1.1 eV too narrow, and can close."], "caution": "Some of these results are doubtful; see the notes after them.", "structure": {"cell": {"a": 4.811, "b": 21.367, "c": 13.002}, "sites": [["Ag", "4a", 0, 0.2466, 0], ["Ba", "4a", 0, 0.0649, 0.3713], ["Ba", "4a", 0, 0.1548, 0.7189], ["In", "4a", 0, 0.4268, 0.5366], ["Te", "4a", 0, 0.0189, 0.1144], ["Te", "4a", 0, 0.2983, 0.5732], ["Te", "4a", 0, 0.318, 0.8092], ["Te", "4a", 0, 0.375, 0.0335], ["Te", "4a", 0, 0.4435, 0.3255]], "relaxed_in": "r²SCAN+rVV10", "starting_structure": "a calculated one from the Alexandria database"}, "values": {"refractive_index_at_long_wavelengths": 3.0, "electronic_permittivity": 8.98, "refractive_index_at_589_nm": 3.54, "refractive_index_at_589_nm_by_polarisation": {"along a": 3.0, "along b": 2.98, "along c": 4.44}, "birefringence_at_long_wavelengths": 0.734, "birefringence_at_589_nm": 1.463, "abbe_number": null, "onset_of_direct_absorption_at_1_per_μm_eV": 1.31, "onset_above_band_gap_eV": 0.32, "onset_of_direct_absorption_at_10_per_μm_eV": 1.77, "direct_absorption_at_589_nm_per_μm": 17, "efficiency_of_an_ideal_solar_cell_0.5_μm_thick_by_direct_absorption_percent": 23.5}, "ground_state": {"method": "r²SCAN+rVV10", "program": "dft", "energy_above_hull_meV_per_atom": 81, "magnetic_order": "none"}, "notes_on_the_results": {"notes": ["Every transition is moved up by 0.44 eV, which makes the least direct gap 1.00 eV, as in HSE06. That is also its band gap, to within 0.02 eV.", "The transition across r²SCAN+rVV10's least direct gap, at a point near k = (0, 0.59, 0), is weak: its Kane energy 2|p|²/m is 0.02 eV, as a mean over polarisations (0.07 along a, 0.00 along b and 0.00 along c). The first transition at that point whose mean Kane energy is 1 eV or more lies 1.58 eV higher.", "Direct absorption that is under 1 per μm, but can still matter in a thick piece, begins at the least direct gap of 1.00 eV.", "Some polarisation reaches 1 per μm at 1.23 eV, and at 1.52 eV all of them do, a spread of 0.28 eV. By axis, it is first reached at 1.31 eV along a, 1.52 eV along b and 1.23 eV along c.", "Up to 8 eV, the mean ε₂, smoothed by 0.1 eV, has peaks of 10 at 2.6 eV and 9.0 at 5.3 eV.", "Light of 589 nm lies above the direct gap, so the index there is the real part of a complex one, which we haven't tested and which can change fast with the wavelength. The mean index doesn't rise from 656 nm to 486, where it is 3.52 and 3.52, so it has no Abbe number.", "Sunlight (AM1.5G) offers 48.6 mA/cm² above the band gap of 0.99 eV, of which a film 500 nm thick on a mirror, with no reflection at its front, absorbs 36.7. With only the radiative loss of a perfect absorber with that gap, a film's efficiency would be 23.5%.", "Spin–orbit coupling, which is left out, narrows the least direct gap by 0.09 eV, and may move the onsets by as much."]}, "run_times": {"this_property": ["HSE06 single point with band energies (18 atoms, 24 k-points, bands at 4 k-points): 48 s on 32 vCPUs (Intel Xeon).", "HSE06 single point (18 atoms, 24 k-points): 42 s on 32 vCPUs (AMD EPYC).", "r²SCAN+rVV10 single point with independent-particle optics (18 atoms, 81 k-points, 265 bands, k·p interpolation between the k-points): 90 s on 16 vCPUs (AMD EPYC).", "r²SCAN+rVV10 single point with independent-particle optics (18 atoms, 81 k-points, 1 k-point for the optics, 51 empty bands): 70 s on 16 vCPUs (AMD EPYC).", "Together these used 91 vCPU-minutes."]}}